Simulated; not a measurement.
{"formula": "Co8Zn", "space_group": "I4/mmm", "property": "orbital make-up of the electronic states", "method": {"name": "r²SCAN, with Löwdin's projections of the states", "program": "our DFT code", "known_error": "In our tests on 61 crystals, our DFT code and VASP agreed within 0.05 eV on a centre and 1 point on a share nine times in ten, but another choice of orbitals often changes a share by 10 to 60% of itself, and typically moves a centre by 0.1 eV, or by 0.3 for an early metal's d and 0.7 for a metal's p."}, "notes": ["Our DFT code projects the states on free atoms' orbitals, made orthogonal by Löwdin's method, and our own script averages over energy, so counts and shares are approximate.", "A shell's centre is the mean energy of the middle 80% of its filled states, over all its element's atoms, and its marks are the means around their 10% and 90% points. Its count includes its share of the bonds, so a formally empty shell has one too.", "In our tests against measurement (in arXiv:1505.05245 and arXiv:2007.11150), r²SCAN put the d states of Zn and Cd 1.6 to 3.2 eV too high.", "Energies are from the Fermi level, and states are counted down to −12 eV, or −17 for Zn 3d. A shell may have gaps between its marks, so its centre is a mean and needn't be a level. Weight in a distant band can pull a mark far out, and the centre too.", "Densities of states are of both spins, and are converged to about 5%, except beside narrow peaks and in dips. Those at the Fermi level are averaged over about 0.1 eV, so beside a steep edge they take in its tail.", "The rest of the states lies in shells that aren't named, such as most elements' outer s, or in no orbital, as between the atoms. Most metals' empty p shells aren't projected on, so their neighbours' counts and shares take in part of that weight.", "The remaining notes are on the crystal's structure and ground state.", "r²SCAN puts the magnetic metals Cr, Fe and Co too low in energy beside many of their compounds, so one that has been made can seem unstable, most of all where that element is among its competing phases.", "r²SCAN can give a metal moments that are too large, or that the real one lacks, and can choose the wrong order."], "structure": {"cell": {"a": 7.481, "c": 3.556}, "sites": [["Co", "8h", 0.3284, 0.3284, 0], ["Co", "8i", 0.3381, 0, 0], ["Zn", "2a", 0, 0, 0]], "relaxed_in": "r²SCAN", "starting_structure": "a calculated one from the Alexandria database"}, "values": {"filled_shells": {"Co 3d": {"electrons_per_atom": 7.8, "centre_eV": -2.84, "lower_mark_eV": -4.9, "upper_mark_eV": -0.9}, "Zn 3d": {"electrons_per_atom": 9.9, "centre_eV": -7.66, "lower_mark_eV": -7.8, "upper_mark_eV": -6.9}}, "states_at_the_fermi_level_per_eV_per_atom": 0.6, "mean_states_per_eV_per_atom_in_ranges_from_the_fermi_level": {"−1.5 to 0 eV": 0.97, "−0.3 to 0 eV": 0.66, "0 to 0.3 eV": 0.68, "0 to 1.5 eV": 1.06}, "shares_at_the_fermi_level_percent": {"Co 3d": 84, "the rest": 15}, "states_at_the_fermi_level_per_eV_per_atom_of_its_element": {"Co 3d": 0.57, "Zn 3d": 0.02}}, "ground_state": {"method": "r²SCAN", "program": "our DFT code", "energy_above_hull_meV_per_atom": 32, "magnetic_order": "ferromagnetic"}, "notes_on_the_results": {"notes": ["Within 1.5 eV of the Fermi level the density of states, per eV and atom and averaged over about 0.1 eV, is highest (1.58) at the lower end of that range. Within 1.5 eV of the Fermi level it is lowest (0.60) at +0.05 eV."]}, "run_times": {"this_property": ["Our DFT code, r²SCAN single point with density of states (9 atoms, 11×11×11 k-mesh, 20×20×20 k-mesh for the density of states, spin-polarised): 74 s on 16 vCPUs (AMD EPYC)."]}}